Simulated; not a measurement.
{"kind": "the pinning of a ferroelectric domain wall by a point defect", "material": "BaTiO₃", "phase": "the tetragonal perovskite (P4mm), whose non-polar parent is cubic", "condition": "a bulk crystal with a and b held at SrTiO₃'s measured lattice constant (doi:10.1007/s002690000103) and c relaxed, as in an epitaxial film", "wall": "180° wall on (100)", "defect": "a vacancy of O, with a charge of +2", "site": "at (0, 0.5, 0.5) of the non-polar parent's cell", "method": "Plane-wave PAW DFT at 0 K, with no applied field and no zero-point energy, in our DFT code, whose builds are named with the runs below. The main method is r²SCAN+rVV10, on whose forces the structures were relaxed. The periodic cell has 180 sites and two walls, and is 35 Å long. Its vectors are held at the clean cell's, midway through a step. The defect repeats every 7.8 Å along the wall, one to 65 Å², and every energy is for that area. A uniform background balances its charge, with no correction. Its images make a charged sheet, whose field can attract a wall that is more polarisable than a domain. One wall was put at 4 places, 3.9 Å apart. At each, the defect began on its own site, wherever the switching had carried that, and its diffusion wasn't searched. Deep in a domain the defect lies 11.7 Å or more from either wall. Each time DFT relaxed it, the learned potential PET-MAD then relaxed 11 shaken copies, and DFT tried the lowest other forms that it found, and those from the wall's other places, if any. A wall's stated distance leaves out any slide or lean of under a fifth of a step. At its lowest place, the host's moves and any empty site count from a clean cell whose wall lies only about there, which can shift them by 0.1 Å or more. A climbing elastic band joins each place to the next. It began on the clean wall's path, and on another too where PET-MAD found a lower one from other orders of the moving rows. The wall was held flat, so that all the rows of atoms in one plane reverse together, and PET-MAD proposed the band's steps. A wall that moves row by row meets lower barriers. The values in r²SCAN, PBEsol, LDA and HSE06 are single points on the main method's structures, which tend to agree better than separate relaxations would. In one test such points' barriers in the LDA and HSE06 changed by 15 mJ/m² with the cell's length, or about a fifth of a typical 180° wall's. Our DFT code's energies are on a shifted 3×3×1 k-mesh, where the relaxations and the images of the bands had 2×2×1, at a cutoff of 540 eV (510 in HSE06). Its search for lower electronic states was on for each of those points, which were closed shells, without spin.", "numerical_checks": "For 55 cases in AlN, GaN and ZnO, a cell of 1.5 or 2 times the area, with longer columns, changed 54 bindings by 0.012 eV on average (7% of their mean size, and 0.15 eV at most, though some under 0.04 eV rose by half or more), and one by 0.22 eV, or 46% (GaN's N vacancy with a charge of +3, which took another form in the wider cell). But the barrier through the defect, less the clean wall's, fell in 46 of the 47 that have one, on average by about 100% of its mean size, and in nine enough to change its sign. For three defects in PbTiO₃, at 2.25 times the area, those two changes were 27% and 87%. For six at HfO₂'s Pbca wall, at twice the area, they were 7% and 104%, and for a charged vacancy the second changed sign. At another of HfO₂'s (010) walls three bindings fell by 8 to 38%, most for a charged vacancy that had held the wall partway through a step. So barriers, and such bindings, hold only for the cell that is named. Other walls of fluorites, and the niobates, hadn't been compared so. In 16 cases VASP's bindings on the same structures differed by 4% on average. Three times as many shaken copies changed none of 15 defects in AlN, HfO₂ and PbTiO₃ by over 1 meV, but shakes can miss a lower form altogether. Only fluorites can have had such starts, and the method says if they did. ", "series": ["The 180° wall on (100), in BaTiO₃, a bulk crystal with a and b held at SrTiO₃'s measured lattice constant (doi:10.1007/s002690000103) and c relaxed, as in an epitaxial film, with a defect at (0, 0.5, 0.5) of the non-polar parent's cell, in a supercell of 180 sites, changing the defect"], "lab_check": "No measured barrier or binding energy was found, nor any directly measured wall energy, so those are unchecked. The check on walls' widths was missed. In the main method PbTiO₃'s 90° wall has a width 2ξ of 3.5 Å, against 10 to 15 Å imaged at room temperature (65 to 77% less), and its energy of 70 mJ/m² is 40% above an estimate from those images (both as quoted in arXiv:cond-mat/0109257). Its 180° wall on SrTiO₃'s lattice goes from −90% to +90% in 1.4 cells, against 2 to 3 (arXiv:2209.01912). BaTiO₃'s 90° wall couldn't be compared, since its unstrained tetragonal phase is unstable at 0 K. PbTiO₃'s c/a is 1.086 in the main method and 1.167 in plain r²SCAN, against 1.064 at room temperature (2 and 10% more; doi:10.1107/S2052520616005114). Fe paired with an oxygen vacancy pins walls more than Nb does, as the hardening of PZT suggests (PMC5458888).", "frame": "The wall lies in the xy plane, with the domain A above it and B below, and a step moves it upwards, so that B grows. From the non-polar parent, A's cations are shifted against its anions towards +x, and B's towards −x, and at a 90° wall both towards +z as well. A row is a line of atoms along x.", "meanings": "The binding energy is how far the lowest of the wall's places lies below the defect deep in the domain that it prefers. It's about zero or negative for a defect that repels the wall. The highest climb is the largest rise from any place to a later one as the wall passes, where steps beyond those calculated are taken to have the clean barrier.", "binding_energy_eV": {"r²SCAN+rVV10": 0.041, "r²SCAN": 0.042, "PBEsol": 0.044, "LDA": 0.049, "HSE06": 0.047}, "energy_deep_in_B_less_that_deep_in_A_eV": {"r²SCAN+rVV10": 0.0, "r²SCAN": 0.0, "PBEsol": -0.001, "LDA": 0.0, "HSE06": -0.001}, "clean_wall's_barrier_eV": {"r²SCAN+rVV10": 0.321, "r²SCAN": 0.337, "PBEsol": 0.335, "LDA": 0.378, "HSE06": 0.435}, "barrier_of_the_step_through_the_defect_upwards_and_downwards_eV": {"r²SCAN+rVV10": [0.295, 0.264], "r²SCAN": [0.311, 0.279], "PBEsol": [0.314, 0.281], "LDA": [0.359, 0.321], "HSE06": [0.405, 0.367]}, "highest_climb_to_pass_the_defect_upwards_and_downwards_eV": {"r²SCAN+rVV10": [0.362, 0.363], "r²SCAN": [0.379, 0.379], "PBEsol": [0.379, 0.38], "LDA": [0.427, 0.428], "HSE06": [0.482, 0.482]}, "agreement": "The methods agree on the sign of the defect's binding energy to the wall, and span 16% of the largest value. The methods agree on the sign of the barrier of the step through the defect, as the mean of its two directions, less the clean wall's, and span 24% of the largest value. The methods agree on the sign of the highest climb to pass the defect, in the harder direction, less the clean wall's barrier, and span 16% of the largest value.", "as_the_wall_passes": {"states": ["defect deep in A", "wall 3.9 Å below the defect", "top of band 1", "wall 0.0 Å above the defect", "top of band 2", "wall 3.9 Å above the defect", "top of band 3", "wall 7.8 Å above the defect", "defect deep in B"], "energies_eV": {"r²SCAN+rVV10": [0.0, -0.01, 0.254, -0.042, 0.254, -0.01, 0.309, -0.001, 0.0], "r²SCAN": [0.0, -0.01, 0.268, -0.042, 0.269, -0.01, 0.325, -0.001, 0.0], "PBEsol": [0.0, -0.012, 0.269, -0.045, 0.269, -0.012, 0.324, -0.001, -0.001], "LDA": [0.0, -0.013, 0.309, -0.05, 0.309, -0.013, 0.366, -0.001, 0.0], "HSE06": [0.0, -0.01, 0.357, -0.047, 0.357, -0.01, 0.42, -0.001, -0.001]}}, "in_r²SCAN+rVV10": {"clean_wall_energy_mJ_per_m2": 18, "single_domain": {"lattice_Å": {"a": 3.905, "c": 4.159}, "tensile_stress_GPa": {"a": -4.9, "c": 0.0}, "change_of_polarisation_as_the_wall_passes_by_Berry_phases_µC_per_cm2": 86.8}, "deep_in_A": {"a vacancy of O": {"distances_of_the_nearest_counter_ions_from_the_empty_site_Å": [2.17, 2.17, 2.9, 2.9, 2.94, 2.94]}, "furthest_move_of_a_host_atom": "Ti, by 0.23 Å"}, "deep_in_B": {"a vacancy of O": {"distances_of_the_nearest_counter_ions_from_the_empty_site_Å": [2.17, 2.17, 2.9, 2.9, 2.94, 2.94]}, "furthest_move_of_a_host_atom": "Ti, by 0.23 Å"}, "at_the_lowest_of_the_wall's_places": {"a vacancy of O": {"distances_of_the_nearest_counter_ions_from_the_empty_site_Å": [2.17, 2.17, 2.92, 2.92, 2.92, 2.92]}, "furthest_move_of_a_host_atom": "Ti, by 0.23 Å"}}, "from_the_last_filled_level_to_the_first_empty_one_on_the_k-mesh_deep_in_A_deep_in_B_and_at_the_lowest_place_eV": {"r²SCAN+rVV10": [2.52, 2.52, 2.52], "HSE06": [3.61, 3.61, 3.6], "with_the_walls_and_no_defect": {"r²SCAN+rVV10": 2.52, "HSE06": 3.63}}, "structure_in_r²SCAN+rVV10": {"about": "The atoms within 3.9 Å of the defect at the lowest of the wall's places, in Å from it.", "atoms": ["Ti 0.054 0.000 2.172", "Ti -0.055 0.001 -2.173", "O -0.091 -1.891 1.822", "O 0.090 -1.891 -1.822", "O -0.091 1.892 1.822", "O 0.090 1.892 -1.822", "O 1.866 0.000 1.869", "O -1.867 0.000 -1.869", "O 2.120 0.000 -1.906", "O -2.120 0.000 1.906", "Ba 2.133 -1.992 0.037", "Ba -2.134 -1.992 -0.037", "Ba 2.133 1.993 0.037", "Ba -2.134 1.993 -0.037"]}, "run_times": ["r²SCAN+rVV10 relaxation of the unit cell in our DFT code, with starts or steps proposed by the learned potential PET-MAD, and its Berry phases, 2 runs (5 atoms): 30 to 33 s each on 8 vCPUs (AMD EPYC).", "r²SCAN+rVV10 relaxations and elastic bands of a clean wall in our DFT code, with starts or steps proposed by the learned potential PET-MAD (45 atoms): 736 s on 8 vCPUs (AMD EPYC).", "r²SCAN+rVV10 single points in our DFT code, with a search for lower electronic states (45 atoms): 212 s on 8 vCPUs (AMD EPYC).", "r²SCAN+rVV10 relaxations and elastic bands of the clean wall in the defect's cell, in our DFT code, with starts or steps proposed by the learned potential PET-MAD (180 atoms): 3,442 s on 16 vCPUs (AMD EPYC).", "r²SCAN+rVV10 relaxations of the defect with the wall at one place, in our DFT code, with starts or steps proposed by the learned potential PET-MAD, 6 runs (179 atoms): 223 to 668 s each on 16 vCPUs (AMD EPYC 9755, AMD EPYC 9R45, Intel Xeon 6975P-C, Intel Xeon Platinum 8488C).", "r²SCAN+rVV10 relaxations in our DFT code, where the defect's forms at the wall's places differed, from each other's: 6 s on 16 vCPUs (AMD EPYC).", "r²SCAN+rVV10 elastic bands of one step of the wall, in our DFT code, with starts or steps proposed by the learned potential PET-MAD, 3 runs (179 atoms): 632 to 738 s each on 16 vCPUs (AMD EPYC, Intel Xeon).", "r²SCAN+rVV10 single points in our DFT code, with a search for lower electronic states, 2 runs (179 to 180 atoms): 2,652 to 3,465 s each on 16 vCPUs (AMD EPYC 9755, Intel Xeon).", "r²SCAN single points in our DFT code, with a search for lower electronic states, 2 runs (179 to 180 atoms): 2,576 to 3,201 s each on 16 vCPUs (Intel Xeon, Intel Xeon 6975P-C).", "PBEsol single points in our DFT code, with a search for lower electronic states, 2 runs (179 to 180 atoms): 1,127 to 1,134 s each on 16 vCPUs (AMD EPYC 9755, Intel Xeon).", "LDA single points in our DFT code, with a search for lower electronic states, 2 runs (179 to 180 atoms): 327 to 1,087 s each on 16 vCPUs (AMD EPYC, AMD EPYC 9755).", "HSE06 single points in our DFT code, with a search for lower electronic states, 2 runs (179 to 180 atoms): 205 to 360 s each on one H100."]}